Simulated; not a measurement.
{"formula": "EuGd2BeO5", "space_group": "P2_1/c", "property": "electric field gradients and quadrupole couplings", "method": {"name": "r²SCAN", "program": "dft", "known_error": "In our tests on 74 crystals, none a known magnet or with a U, 83 quadrupole couplings lay typically 10% from the measured ones, but small ones can be far off, and in four salts with nearly degenerate d orbitals Fe's Mössbauer splittings were mostly 1.6 to 3 times too large."}, "notes": ["The gradients are for atoms at rest. Vzz is the tensor's principal value of largest size. A coupling is the size of eQVzz/h, for the isotope's tabulated quadrupole moment Q (Stone, IAEA, INDC(NDS)-0833, 2021). A site's number counts its element's sites in the structure's order.", "Spin–orbit coupling is left out, which can move the gradients at and beside Eu and Gd. In our tests it moved some heavy elements' by next to nothing, and Bi's in Bi₂Se₃ by over half.", "The gradient at Gd1 and Gd2 is less sure than the known error says: in our tests on three metals, Gd's was 0.4 to 1.6 times the measured one.", "We haven't compared a gradient at Eu with measurement, so the known error doesn't cover it.", "The gradients are those of the magnetic state, whose order, uneven filling of the orbitals or slight distortion can give a site a gradient or an asymmetry that the structure's symmetry forbids. Where it makes a site's atoms differ, the largest is given. An NQR line leaves out the hyperfine field of that order, which would split it.", "The remaining notes are on the crystal's structure and ground state.", "r²SCAN can make the volume of a compound of divalent Eu 5% too small.", "r²SCAN puts europium's filled 4f states too high, so the real gap may be much wider than r²SCAN's.", "r²SCAN can choose the wrong magnetic order, or give one to a crystal that really has none."], "caution": "Some of these results are doubtful; see the notes after them.", "structure": {"cell": {"a": 7.126, "b": 6.475, "c": 9.395, "beta": 90.44}, "sites": [["Eu", "4e", 0.0203, 0.0821, 0.3277], ["Gd", "4e", 0.2507, 0.5953, 0.4775], ["Gd", "4e", 0.4774, 0.083, 0.3236], ["Be", "4e", 0.2549, 0.1926, 0.5996], ["O", "4e", 0.0592, 0.1938, 0.0657], ["O", "4e", 0.269, 0.1325, 0.7747], ["O", "4e", 0.2745, 0.6658, 0.7208], ["O", "4e", 0.2707, 0.522, 0.0092], ["O", "4e", 0.4431, 0.181, 0.0687]], "relaxed_in": "r²SCAN", "starting_structure": "a measured one from the Crystallography Open Database"}, "values": {"sites": {"Eu": {"Vzz_1e21_V_per_m2": 8.53, "asymmetry": 0.17, "isotope": "151Eu", "quadrupole_coupling_size_MHz": 186, "highest_NQR_line_MHz": 55.6}, "Gd1": {"Vzz_1e21_V_per_m2": -11.4, "asymmetry": 0.76, "isotope": "155Gd", "quadrupole_coupling_size_MHz": 350, "highest_NQR_line_MHz": 191}, "Gd2": {"Vzz_1e21_V_per_m2": 11.1, "asymmetry": 0.84, "isotope": "155Gd", "quadrupole_coupling_size_MHz": 340, "highest_NQR_line_MHz": 189}, "Be": {"Vzz_1e21_V_per_m2": -0.2, "asymmetry": 0.91, "isotope": "9Be", "quadrupole_coupling_size_MHz": 0.261, "highest_NQR_line_MHz": 0.147}, "O1": {"Vzz_1e21_V_per_m2": -0.48, "asymmetry": 0.53, "Vzz_axis": "at 65° to its shortest bond (to Be)", "isotope": "17O", "quadrupole_coupling_size_MHz": 0.298, "highest_NQR_line_MHz": 0.085}, "O2": {"Vzz_1e21_V_per_m2": 0.68, "asymmetry": 0.74, "Vzz_axis": "at 58° to its shortest bond (to Be)", "isotope": "17O", "quadrupole_coupling_size_MHz": 0.419, "highest_NQR_line_MHz": 0.116}, "O3": {"Vzz_1e21_V_per_m2": 1.82, "asymmetry": 0.9, "Vzz_axis": "at 88° to its shortest bond (to Gd)", "isotope": "17O", "quadrupole_coupling_size_MHz": 1.12, "highest_NQR_line_MHz": 0.302}, "O4": {"Vzz_1e21_V_per_m2": 0.54, "asymmetry": 0.27, "Vzz_axis": "at 30° to its shortest bond (to Be)", "isotope": "17O", "quadrupole_coupling_size_MHz": 0.334, "highest_NQR_line_MHz": 0.099}, "O5": {"Vzz_1e21_V_per_m2": -1.35, "asymmetry": 0.65, "Vzz_axis": "at 61° to its shortest bond (to Be)", "isotope": "17O", "quadrupole_coupling_size_MHz": 0.838, "highest_NQR_line_MHz": 0.235}}}, "ground_state": {"method": "r²SCAN", "program": "dft", "energy_above_hull_meV_per_atom": 0, "magnetic_order": "ferrimagnetic", "kind_of_order_is_decided_in_this_method": false}, "notes_on_the_results": {"notes": ["By Löwdin's projections, O2's p orbital along the axis of Vzz holds 1.65 electrons, and the two across it 1.66 each on average; O3's p orbital along the axis of Vzz holds 1.63 electrons, and the two across it 1.66 each on average; O5's p orbital along the axis of Vzz holds 1.68 electrons, and the two across it 1.66 each on average. These counts move charge from anions to cations, so they compare only between sites with like neighbours, and to about 0.03 electron. In our tests an imbalance of under 0.2 electron followed the gradient poorly.", "Where the asymmetry is near 1, Vzz's sign and axis say little.", "The remaining notes are on the crystal's structure and ground state.", "The magnetic order is undecided, since the lowest states are too close to rank with confidence."]}, "run_times": {"this_property": ["r²SCAN single point with electric field gradients (36 atoms, 96 k-points, spin-polarised): 2.5 min on 16 vCPUs (AMD EPYC).", "r²SCAN single point (36 atoms, 96 k-points, spin-polarised): 2.7 min on 16 vCPUs (AMD EPYC).", "Together these used 83 vCPU-minutes."]}}